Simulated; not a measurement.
{"formula": "Sr3Rh7Ga2", "space_group": "R-3m", "property": "optical response and colour of a metal", "method": {"name": "r²SCAN", "program": "dft", "known_error": "In our tests on 21 metals, its reflectance near 633 nm missed the measured one by 4 percentage points in the median, but by 19 to 28 in copper, TiN and AuAl₂, and in an earlier test by 38 in VN."}, "notes": ["The spectrum is that of independent particles, without local fields or spin–orbit coupling. The free electrons' damping isn't calculated, but taken as 0.1 eV. The transitions between bands are smeared by 0.1 eV, and their lifetimes, which would smooth peaks and dips, are left out.", "A reflectance is a flat surface's at normal incidence, and the colour is that of its mirror reflection in daylight. They and ε are means over polarisations. The film is free-standing and has that mean ε, and the sunlight is AM1.5G. The sphere is far smaller than the wavelength, and a value for a range is a mean over photon energy.", "The lowest plasmon is taken as the first energy at which ε₁ rises through zero with an ε₂ under 2, or under 5 if that zero is sharp. The strongest peak of energy loss can lie far higher. Over 8 eV ε₁ often grazes zero, so the plasmon can be many eV wide, and another zero could have counted. Its energy hasn't been tested against measurement."], "structure": {"cell": {"a": 5.547, "c": 24.59}, "sites": [["Sr", "3a", 0, 0, 0], ["Sr", "6c", 0, 0, 0.14], ["Rh", "3b", 0, 0, 0.5], ["Rh", "18h", 0.166, 0.834, 0.2538], ["Ga", "6c", 0, 0, 0.3346]], "relaxed_in": "r²SCAN", "starting_structure": "a calculated one from the Alexandria database"}, "values": {"unscreened_plasma_energy_of_free_electrons_eV": 2.62, "least_unscreened_plasma_energy_over_polarisations_eV": 2.04, "polarisation_of_plasmon_and_onset": "across c", "lowest_plasmon_eV": 21.45, "interband_onset_eV": null, "reflectance_percent": {"450 nm": 57, "550 nm": 63, "633 nm": 67, "650 nm": 67}, "permittivity_at_633_nm": {"ε1": -12, "ε2": 22}, "interband_ε2": {"0.5 eV": 74, "0.75 eV": 58, "1 eV": 66, "1.25 eV": 49, "1.5 eV": 34, "2 eV": 21, "3 eV": 9.2, "5 eV": 5.8}, "plasmonic_quality_−ε1/ε2_at_633_nm": 0.56, "colour_CIELAB": {"L*": 84, "a*": 0, "b*": 5, "C*": 5}, "sunlight_absorbed_by_an_opaque_piece_percent": 35, "daylight_through_a_10_nm_film_percent": 23, "width_of_hyperbolic_range_eV": 0.0, "absorption_of_a_small_sphere_in_water_um2_per_um3": {"400 to 700 nm": 19, "700 to 1350 nm": 3.7}, "mean_interband_ε2_from_800_to_2500_nm": 57}, "ground_state": {"method": "r²SCAN", "program": "dft", "energy_above_hull_meV_per_atom": 0, "magnetic_order": "none"}, "notes_on_the_results": {"notes": ["The free electrons' plasma energy is 2.62 eV (2.9 across c and 2.0 along c). The plasmon is given for light polarised across c, where the crystal conducts best. That polarisation's ε₁ first rises through zero at 0.39 eV, but with an ε₂ of 90 that is too damped to count as a plasmon. The lowest zero that is sharp, or has little loss, is the plasmon at 21.45 eV.", "For light polarised across c, the ε₂ of the transitions between bands is already over 1 at 0.3 eV, the lowest energy that is looked at, so no onset is given. A clear window, in which it stays under 1 just above the plasmon, is looked for only where the plasmon lies under 5 eV.", "At 633 nm, depending on the polarisation, it reflects 64% across c and 73% along c, a contrast of 9 points.", "The absorption of a small sphere of it in water has no strong, clear peak between 0.5 and 5 eV, but rises to 84 μm² per μm³ by 5 eV. The sphere's plasmon needs ε₁ near −3.5 and a small ε₂.", "From 6.56 eV to 6.89 eV, ε₁ is negative for one polarisation and positive for another, and that is the widest of several such stretches. But to count as hyperbolic it has to be larger in size than ε₂ in both, and no such range is 0.05 eV wide. Within that stretch it comes nearest at 6.72 eV, where ε is 0.26 + 3.7i across c and −1.1 + 3.8i along c."]}, "run_times": {"this_property": ["r²SCAN single point with independent-particle optics (12 atoms, 320 k-points, 202 bands, k·p interpolation between the k-points): 2.9 min on 4 vCPUs (AMD EPYC)."]}}